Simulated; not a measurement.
{"formula": "Cs2KBO3", "space_group": "C2", "property": "spin–orbit splittings at the band edges", "method": {"name": "r²SCAN with spin–orbit coupling", "program": "dft", "known_error": "In our tests on 11 semiconductors with no atom heavier than tellurium, r²SCAN's split-off energies were typically 5% under the measured ones (in Carrier and Wei, arXiv:cond-mat/0403409), while its gaps are usually too narrow, and its spin splittings have had only one test against measurement (Sakano et al., arXiv:1205.3005)."}, "notes": ["The bands, and so the gap, were made self-consistent with spin–orbit coupling, with no atom moved.", "The remaining notes are on the crystal's structure and ground state.", "The gap in r²SCAN is typically 20 to 30% too narrow, by our tests."], "values": {"r²SCAN_gap_without_the_coupling_eV": 3.11, "r²SCAN_gap_with_the_coupling_eV": 3.11, "valence_top_at": "Γ", "conduction_bottom_at": "Γ", "valence_spin_splitting_meV": 0, "valence_spin_splitting_coefficient_α_eV_Å": "under 0.05", "conduction_spin_splitting_meV": 0, "conduction_spin_splitting_coefficient_α_eV_Å": "under 0.05"}, "structure": {"cell": {"a": 10.491, "b": 7.115, "c": 8.099, "beta": 101.94}, "sites": [["Cs", "2a", 0, 0, 0], ["Cs", "2b", 0, 0.338, 0.5], ["Cs", "4c", 0.1753, 0.8145, 0.6287], ["K", "4c", 0.1326, 0.4947, 0.9313], ["B", "4c", 0.2052, 0.7378, 0.2405], ["O", "4c", 0.096, 0.6286, 0.2478], ["O", "4c", 0.1961, 0.1642, 0.8328], ["O", "4c", 0.2177, 0.9211, 0.3018]], "relaxed_in": "r²SCAN", "starting_structure": "a calculated one from the Open Quantum Materials Database"}, "ground_state": {"method": "r²SCAN", "program": "dft", "energy_above_hull_meV_per_atom": 18, "magnetic_order": "none"}, "notes_on_the_results": {"notes": ["Without the coupling, neither edge is a threefold level that lies clear of the other bands, so no split-off energy is given.", "Spins at the valence edge: the band's two branches lie within 1 meV of each other. Near Γ they have no splitting that is linear in k, or one with a coefficient under 0.05 eV Å. The fit gives about 0.012, which is too small to be resolved here.", "Spins at the conduction edge: the band's two branches lie within 1 meV of each other. Near Γ they have no splitting that is linear in k, or one with a coefficient under 0.05 eV Å. The fit gives about 0.009, which is too small to be resolved here."]}, "run_times": {"this_property": ["r²SCAN+SOC single point with band energies (14 atoms, 36 k-points, with a search for the band edges over many further k-points): 25 s on 16 vCPUs (AMD EPYC)."]}}